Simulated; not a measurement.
{"property": "capture of carriers at a defect's level", "host": "SiGe, ordered as zinc blende (the real alloy is random)", "formula": "SiGe", "space_group": "F-43m", "defect": "Zn on a site of Si", "symbol": "Zn_Si", "level": "(0/-1)", "series": ["Capture at the levels of Zn_Si in SiGe, ordered as zinc blende (the real alloy is random)", "Capture at the (0/-1) level of Zn_Si in SiGe, ordered as zinc blende (the real alloy is random), alone and with a neighbouring defect", "Capture at the (0/-1) level of defects on a site of Si in SiGe, ordered as zinc blende (the real alloy is random)", "Capture at the (0/-1) level of Zn on a group-IV site, in several hosts"], "method": "Every value is calculated by DFT, and not measured, in our plane-wave PAW DFT code. Each is under its method's name: the screened hybrid HSE06; DD-r²SCAN, which is r²SCAN with a share of 1/ε∞ = 0.081 of unscreened exact exchange; the middle-range hybrid HISS; or plain r²SCAN, whose gap is too narrow. The cell has 216 sites, on r²SCAN's lattice, with a shifted 2×2×2 k-mesh and smooth cutoffs centred on 360 eV (HSE06 and HISS) and 390 eV (DD-r²SCAN and r²SCAN). The defect's runs and the band edges take large frozen cores for Ge. Each charge's start came from a search of many sites, shapes and spins in r²SCAN and HSE06. HSE06 relaxed those starts. To find two states that a downhill path joins, one charge's structure is then given the other charge and relaxed. Each method relaxed both states at those spins, and followed each along the line through the minima, with closed shells kept unpolarised. Lower electronic states were searched for at both minima's structures, and not at the other points. The points take a looser SCF tolerance than the default, which moved a test's energy by under 0.2 meV. Where the carrier leaves its orbital on the defect, the difference of the two curves is extended as a straight line. Levels have Kumagai and Oba's correction (Phys. Rev. B 89, 195205), and count from that method's own band edges. Cross-sections follow Alkauskas, Yan and Van de Walle (Phys. Rev. B 90, 075202), on each method's anharmonic curves. All take HSE06's electron–phonon coupling with the bands within 26 meV of the edge, uncorrected for the cell's charge, and a point charge's Sommerfeld factor at HSE06's harmonic mean mass. That analysis is by our own code. There is no spin–orbit coupling, dispersion term, vibrational entropy or narrowing of the gap by vibrations.", "lab_check": {"result": "This kind missed most of the marks that were set before it was compared with measurements. Only its levels passed. The figures are HSE06's, mostly for Si, Ge and GaN, and no gate oxide or silicon nitride was checked.", "levels": "Passed in HSE06 and DD-r²SCAN, and missed in the other two. 55 of 57 were found, and missed by 0.13 eV on average (10% of the gap), and by up to 0.67. DD-r²SCAN's missed by 0.13, HISS's by 0.18 and r²SCAN's by 0.28. Differences within a host missed by 0.14 eV, which is 90% of their mean size, though those over 0.2 eV had the right sign in 93% of pairs. The only three in oxides (Ga₂O₃ and ZnO) were all about 0.4 eV too shallow (34 to 71% of their depth). HSE06's gaps of GaN and AlN are 8% too narrow, and the other hybrids' 5 to 16% too wide. Oxides' gaps may be further off.", "relaxation_energies": "Missed. 20 were too large by 0.17 eV on average (53% of the measured mean), as an offset and not a factor, and the other hybrids' were larger still. In GaN about 0.07 eV of that comes from how the measured ones are defined. Changes within a host were good to 28%, and those over 0.1 eV had the right sign in 96% of pairs. Ten phonon energies were 37% too low, largely as they leave out the ions beyond the cell.", "light": "Missed. All 16 energies were too low, by 0.45 eV on average (17%; DD-r²SCAN's missed by 12% and HISS's by 11%) and by up to 1.3 in ZnO, though changes over 0.2 eV within a host all had the right sign. Ten widths in GaN were within 11% on average, but their order was unreliable.", "cross_sections": "Missed badly. 30 of 44 got a value. The 16 that release under three times their relaxation energy were off by a median factor of 10, and by up to 10⁵. The other 14 were off by a median factor of about 6,000, and by up to 10¹⁰ or more, nearly all too low, as were all 7 at attractive centres.", "barriers": "Missed. The cross-sections' own had a value for only 11, which missed by 0.02 eV on average, or as much as their size. Of the 16 classical barriers on the curves, 8 were under 0.1 eV, and the rest were 0.12 to 2.3 eV. So a high barrier or a small cross-section here doesn't show that the real capture is slow."}, "known_error": "A random sample, of 69 levels of 25 defects, was repeated in HSE06 in a cell about twice as large, at one k-point. In gaps over 2 eV the levels moved by 0.3% of the gap on average, the relaxation energies by 1.5% of their mean and the barriers by 5% of theirs. In narrower gaps those were 1.3%, 7% and 27%, the last mostly in a few cases. Cross-sections typically moved under twofold, but at worst by over 10⁵ (in Ge). By the later, fuller set of those repeats, about one in nine distances between the minima, and one in seven Huang–Rhys factors, moved by 10% or more. Searching 26 crossings in all coordinates changed their barriers by about 20% of their mean, and lowered 5 by over 0.1 eV. In a small cell, VASP's HSE06 repeated 172 sums of the two relaxation energies to 0.3% of their mean in the wider gaps, and to 0.5% in the narrower. In one more it ended in another electronic state, and was 55% higher. A barrier that rests on an extended curve is rough. Searching 47 defects again, with three times the random moves, found a state that was over 0.1 eV lower at 5 of their 154 stable charges (3%), all in oxides.", "definitions": "Q is the mass-weighted distance along the straight line from the higher charge's minimum (x = 0) to the lower's (x = 1). A charge's relaxation energy is its energy at the other's structure above its own minimum. Its phonon energy is from the cell's curvature along Q about that minimum, and its Huang–Rhys factor counts the phonons in its relaxation. A barrier on the curves is the least classical energy at which the two states meet, with the carrier at its band's edge. Tunnelling or a crossing off the line can make a real activation energy far lower, and a repulsive centre's field adds to it. Marcus's is (released − λ)²/4λ, for the mean relaxation energy λ, where the two are within twofold. A capture is inverted if it releases more than the final charge's relaxation energy. Light's energies are vertical ones, between the level and that band's edge. They're given where they lie in the gap and both charges keep the carrier on the defect, and don't show that it glows. A width is at half height, for a Gaussian. It takes one vibration along the line for all those in the cell, and so is narrower than they would give wherever soft and stiff ones both take part. A cross-section is for direct capture by many phonons alone, into one final structure, and is the coefficient over √(3kT/m), with the density-of-states mass. It leaves out capture through excited or hydrogen-like states, other vibrations, Auger capture and light, so a real one can be far larger. The carrier is taken to be in its band, though many oxides trap holes by themselves. A host's atom between the sites, with an empty site beside it, has sometimes just swung aside by about 1 Å, with its bonds whole. A small v is a vacancy.", "notes_with_values_in_HSE06_unless_they_name_another_method": ["Some of these results are doubtful; see the notes after them."], "band_gap_eV": {"HSE06": 1.09, "DD-r²SCAN": 1.1, "HISS": 1.35, "r²SCAN": 0.77}, "level_above_valence_band_eV": {"HSE06": 0.16, "DD-r²SCAN": 0.18, "HISS": 0.16, "r²SCAN": 0.11}, "distance_between_the_minima_u½Å": {"HSE06": 1.32, "DD-r²SCAN": 1.04, "HISS": 1.64, "r²SCAN": 0.69}, "longest_move_of_an_atom_Å": {"HSE06": 0.06, "DD-r²SCAN": 0.05, "HISS": 0.09, "r²SCAN": 0.02}, "states": [{"charge": 0, "net_spin_μB": 2, "structure_in_HSE06": "One Zn lies on a 4-fold site of Si, with 4 Ge at 2.43 Å.", "relaxation_energy_eV": {"HSE06": 0.04, "DD-r²SCAN": 0.03, "HISS": 0.03, "r²SCAN": 0.02}, "phonon_energy_meV": {"HSE06": 13, "DD-r²SCAN": 16, "HISS": 16, "r²SCAN": 19}, "Huang_Rhys_factor": {"HSE06": 3.3, "DD-r²SCAN": 2.0, "HISS": 1.9, "r²SCAN": 1.1}}, {"charge": -1, "net_spin_μB": 1, "structure_in_HSE06": "One Zn lies on a 4-fold site of Si, with 4 Ge at 2.38 to 2.45 Å.", "relaxation_is_a_rough_one_from_an_extended_curve_in": "r²SCAN", "relaxation_energy_eV": {"HSE06": 0.06, "DD-r²SCAN": 0.04, "HISS": 0.13, "r²SCAN": 0.02}, "phonon_energy_meV": {"HSE06": 17, "DD-r²SCAN": 18, "HISS": 21, "r²SCAN": 20}, "Huang_Rhys_factor": {"HSE06": 3.3, "DD-r²SCAN": 2.2, "HISS": 6.4, "r²SCAN": 1.1}}], "electron_capture": {"reaction": "Zn_Si(0) + e⁻ → Zn_Si(-1)", "centre": "neutral", "energy_released_eV": {"HSE06": 0.93, "DD-r²SCAN": 0.92, "HISS": 1.19, "r²SCAN": 0.66}, "barrier_rests_on_an_extended_curve_in": "HSE06, DD-r²SCAN and r²SCAN", "barrier_on_the_curves_eV": {"HSE06": "over 2.5", "DD-r²SCAN": "over 2.5", "HISS": "not found, as too few points count", "r²SCAN": "over 2.5"}, "Marcus's_barrier_eV": {"HSE06": "over 2.5", "DD-r²SCAN": "over 2.5", "r²SCAN": "over 2.5"}, "emitted_light_eV": {"HSE06": 0.87, "DD-r²SCAN": 0.88, "HISS": 1.06}, "its_width_at_0_K_eV": {"HSE06": 0.08, "DD-r²SCAN": 0.06}, "absorbed_light_that_frees_the_carrier_eV": {"HSE06": 0.97, "DD-r²SCAN": 0.95, "HISS": 1.22, "r²SCAN": 0.68}, "doubts_on_the_cross_section": "In HSE06 the capture releases over three times its relaxation energy, where one vibration gives far too little, and other routes usually take over. The coupling is that of one of several orbitals of nearly the same energy, so the carrier's own may differ.", "direct_multiphonon_cross_section_at_300_K_cm²": {"HSE06": "under 1e-24", "DD-r²SCAN": "under 1e-24", "r²SCAN": "under 1e-24"}, "in_HSE06": {"coupling_eV_per_u½Å": 0.0014, "coupling_taken_at": "Zn_Si(0)", "Sommerfeld_factor_at_300_K": 1.0}}, "hole_capture": {"reaction": "Zn_Si(-1) + h⁺ → Zn_Si(0)", "centre": "attractive", "energy_released_eV": {"HSE06": 0.16, "DD-r²SCAN": 0.18, "HISS": 0.16, "r²SCAN": 0.11}, "barrier_rests_on_an_extended_curve_in": "HSE06, DD-r²SCAN, HISS and r²SCAN", "barrier_on_the_curves_eV": {"HSE06": 0.14, "DD-r²SCAN": 0.24, "HISS": 0.17, "r²SCAN": "0.1 to 0.2, by where the extension begins"}, "Marcus's_barrier_eV": {"HSE06": 0.06, "DD-r²SCAN": 0.14, "r²SCAN": 0.09}, "emitted_light_eV": {"HSE06": 0.12, "DD-r²SCAN": 0.15, "HISS": 0.13, "r²SCAN": 0.09}, "its_width_at_0_K_eV": {"HSE06": 0.05, "DD-r²SCAN": 0.05, "HISS": 0.05, "r²SCAN": 0.04}, "absorbed_light_that_frees_the_carrier_eV": {"HSE06": 0.22, "DD-r²SCAN": 0.22, "HISS": 0.29}, "no_cross_section": "No usable electron–phonon coupling was obtained."}, "agreement_between_methods": {"the_level_lies": {"in the gap's lower half": "HSE06, DD-r²SCAN, HISS and r²SCAN"}, "the_lower_barrier_on_the_curves_is": {"the hole's": "HSE06 and DD-r²SCAN"}, "the_electron's_capture_is": {"inverted": "HSE06, DD-r²SCAN, HISS and r²SCAN"}, "the_hole's_capture_is": {"inverted": "HSE06, DD-r²SCAN, HISS and r²SCAN"}, "range_of_λ_among_the_hybrids_as_percent_of_its_mean": 81}, "atoms_in_HSE06": {"orbital_that_takes_the_carrier": "By Löwdin's projections at x = 0.5 and one k-point, which can make like atoms differ, it has 14% on Ge1 (mostly p) and 13% on Ge3 (mostly p), and 26% on the half of the atoms that is furthest from the defect.", "bonds_and_near_distances_that_change_most_Å_from_0_to_-1": ["Ge3–Zn1 2.433 → 2.382", "Ge1–Zn1 2.433 → 2.383", "Ge4–Si2 2.387 → 2.407", "Ge2–Si1 2.387 → 2.407", "Ge2–Zn1 2.433 → 2.453", "Ge4–Zn1 2.433 → 2.451"], "columns": "atom | place at x = 0, in Å from the defect's middle | move to x = 1, in Å | moments at x = 0 and 1, in μB", "nearest_atoms": ["Zn1 | 0.00 0.00 0.00 | 0.00 -0.05 0.00 | 0.17 0.10", "Ge1 | 1.41 -1.41 1.41 | -0.01 0.02 -0.01 | 0.12 0.01", "Ge2 | 1.41 1.41 -1.40 | -0.03 0.04 0.03 | 0.12 0.14", "Ge3 | -1.41 -1.40 -1.41 | 0.01 0.02 0.01 | 0.12 0.01", "Ge4 | -1.41 1.41 1.41 | 0.03 0.04 -0.03 | 0.12 0.13", "Si1 | 2.78 0.01 -2.78 | -0.04 0.00 0.04 | 0.03 0.04", "Si2 | -2.78 0.01 2.78 | 0.04 0.00 -0.04 | 0.03 0.04"]}, "curves_in_HSE06": {"columns": "x | Q in u½Å | the cell's energy in eV above its own minimum, of Zn_Si(0) | of Zn_Si(-1). Brackets mark a point that the curve leaves out, as one charge's electrons are changing their state there or before it, and a dash one that wasn't obtained.", "points": ["-7.70 | -10.14 | 2.597 | –", "-5.88 | -7.74 | 1.400 | –", "-4.87 | -6.41 | 0.894 | –", "-1.83 | -2.41 | 0.083 | (0.204)", "0.00 | 0.00 | 0.000 | 0.057", "0.25 | 0.33 | 0.003 | 0.033", "0.50 | 0.66 | 0.010 | 0.015", "0.75 | 0.99 | 0.023 | 0.004", "1.00 | 1.32 | 0.041 | 0.000", "2.52 | 3.32 | (0.282) | 0.152", "4.00 | 5.26 | (0.778) | 0.611", "5.49 | 7.23 | – | 1.406", "7.05 | 9.28 | – | 2.602"]}, "host_crystal": {"primitive_cell_Å": ["2.7734 -2.7734 0.0000", "-2.7734 0.0000 -2.7734", "2.7734 2.7734 0.0000"], "supercell_matrix": [[3, 6, 3], [3, 0, 3], [3, 0, -3]], "nearest_image_Å": 16.6, "means_over_directions_in_HSE06": {"optical_permittivity": 12.37, "static_permittivity": 12.4}, "masses_of_one_band_and_valley_in_HSE06": {"electron": {"density_of_states": 0.33, "harmonic_mean": 0.26}, "hole": {"density_of_states": 0.46, "harmonic_mean": 0.16}}}, "notes_on_the_results": {"notes_with_values_in_HSE06_unless_they_name_another_method": ["Zn_Si(0) has parallel spins that are shared among several atoms, which a hybrid's single determinant may favour too much.", "In HSE06 part of the carrier's orbital lies far from the defect's middle, so its values may depend on the cell's size.", "In DD-r²SCAN and r²SCAN the carrier's orbital reaches across much of the cell, so its values may depend on the cell's size.", "In HISS the curves leave out one or more points at or between the minima, from where the energy or slope breaks from their trend, so barriers beyond that are less sure.", "In HISS a second electron changes its orbital between the two states, so a real capture probably passes through an excited state."]}, "run_times": ["HSE06 relaxation and search for lower electronic states in our DFT code, 3 runs (216 atoms): 55 to 77 s each on one H100.", "HSE06 in our DFT code: both charges' relaxations, the points of both curves, and the searches for lower electronic states (216 atoms): 445 s on one H100.", "HSE06 relaxation of the perfect supercell, and band edges in the primitive cell, in our DFT code (216 atoms): 20 s on one H200.", "HSE06 electron–phonon couplings with the band edges in our DFT code (216 atoms): 216 s on one H100.", "DD-r²SCAN in our DFT code: both charges' relaxations, the points of both curves, and the searches for lower electronic states (216 atoms): 694 s on one H100.", "DD-r²SCAN relaxation of the perfect supercell, and band edges in the primitive cell, in our DFT code (216 atoms): 28 s on one H200.", "HISS in our DFT code: both charges' relaxations, the points of both curves, and the searches for lower electronic states (216 atoms): 584 s on one H100.", "HISS relaxation of the perfect supercell, and band edges in the primitive cell, in our DFT code (216 atoms): 24 s on one H200.", "r²SCAN in our DFT code: both charges' relaxations, the points of both curves, and the searches for lower electronic states (216 atoms): 8,172 s on 32 vCPUs (Intel Xeon).", "r²SCAN relaxation of the perfect supercell, and band edges in the primitive cell, in our DFT code (216 atoms): 45 s on 32 vCPUs (AMD EPYC)."]}